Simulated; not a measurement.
{"property": "core-level binding energies and their shifts (XPS)", "surface": "Ge(100)-(2×1), with one OH and one H on each dimer, and every OH on the same side of the row", "species": "What this step leaves on the surface.", "step": "First ligand exchange, on Ge(100)-(2×1), with one OH and one H on each dimer, and every OH on the same side of the row: AlMe₂(OiPr) monomer binds at O–H and loses Me as CH₄", "equation": "O–H* + AlMe₂(OiPr) → O–AlMe(OiPr)* + CH₄", "notation": "A star marks what is bound to the surface. Me is methyl and OiPr is isopropoxo. AlMe₂(OiPr) arrives as a monomer. Such compounds can form dimers or chains, and the energies leave out what it takes to part those.", "molecules": ["AlMe₂(OiPr), isopropoxodimethylaluminium (DMAI)", "CH₄, methane"], "structure_from": "r²SCAN+rVV10 in our DFT code relaxed it, after a search with a learned potential. In that functional the step's energy is -2.72 eV, where a negative one is downhill. That doesn't show that the step occurs, and the product may have lower forms.", "series": ["Core levels after a step on several surfaces: AlMe₂(OiPr) monomer binds at X–H and loses Me as CH₄, changing the surface", "Core levels after a step on Ge(100)-(2×1), with one OH and one H on each dimer, and every OH on the same side of the row: a precursor of Al binds at O–H and loses Me as CH₄, changing the rest of the precursor"], "slab": "The slab was cut from the bulk crystal, with 7 atomic layers and an H-capped back. The lowest 2 layers and their H are held. The best arrangements from annealing with the learned potential PET-MAD-S were at most 0.01 eV lower in DFT. Here its cell has 56 Ge, 5 O, 33 H, Al and 4 C in all, on 1.28 nm², which makes 0.78 of the added species per nm².", "definition": "A binding energy is the energy that takes one electron out of that atom's core shell, with the other electrons relaxed and the nuclei held, as in the main line of an X-ray photoelectron spectrum (XPS). It counts from the clean face's vacuum level, with the substrate's own lines held where they are on the clean face, as spectra are aligned in practice. A measured spectrum counts from the sample's Fermi level, and so lies several eV lower, so it's the distances between the lines here, the substrate's included, that compare with one. A shift is this line less the other, so that a positive one is a higher binding energy. Its initial-state part is the change in the depth of the shell's Kohn–Sham level without a hole, and its final-state part is the rest, which is negative where the hole is better screened. Satellites, multiplets and vibrations are left out.", "method": "Plane-wave PAW DFT in VASP 6.6.1, in r²SCAN, HSE06 and PBEsol, all on that one structure, with a cutoff of 450 eV, real-space projectors, Gaussian smearing of 0.05 eV, a shifted 2×2 mesh, and the Coulomb kernel cut off across the vacuum. The PAW files are Ge_d, O, H, Al_GW and C. Each energy is the difference of two self-consistent total energies, with and without the hole (ΔSCF). The hole is spherical and has no spin, and the rest of the core is frozen. The runs have no spin. The electron leaves the slab. Our own classical correction turns the thin slab, with a hole in every cell, into a thick solid with one hole. It treats the hole as a charge in a layered dielectric (after Komsa and Pasquarello, Phys. Rev. Lett. 110, 095505, 2013), whose permittivity is the slab's own answer to a field in r²SCAN. With a hole the bands' fillings are held, with few or no empty bands, so VASP's warnings of too few bands and of their order are expected. The energy is minimised until a step gains under 3 meV, or for at most 16 steps (twice, if those still gain over 30), in PBEsol from the ground state's orbitals, and then in each other functional from the last one's. That aims at the state which grows out of the ground state, though where the hole pulls an empty level down, electrons can drift into it. Ge's 3d shell is in the valence, so a hole in its 3p shell stands in for one in 3d. HSE06 took one point of that mesh, plus r²SCAN's change from there to the whole mesh. Charges are Bader's, from critic2, and count the hole's own. They're only a rough guide to a shift, since a hole makes its atom's basin swell, and the border between two atoms of one element moves easily. So a species' gain of Bader electrons overstates what the hole draws from the slab, most of all where its atom is bonded to the surface. A bond here is a distance within about 0.4 Å of the sum of two covalent radii. For H that is 0.3 Å, so a line's fragment may be named without an H that bridges to the surface.", "scale": "The calculation gives only differences, so each functional is made to match one measured line of each element, which no shift depends on: Al 2p3/2 at 72.7 eV from the Fermi level in aluminium (as given by Preobrajenski et al., 2021), with HSE06 made to match r²SCAN on AlCl3 gas instead; O 1s at 539.9 eV in H2O gas (as given by Ozaki et al., 2016); C 1s at 290.84 eV in CH4 gas (as given by Wang and Chong, 2025); Ge 3d5/2 at 36.85 eV in GeH4 gas (our estimate from the unresolved doublet's 36.9 eV in Perry and Jolly, 1973, on a later calibration). ", "known_errors": "Our lab check was on bare and ended faces of Si, Ge, diamond and SiC, small organic molecules on Si and Ge, and bare III–V faces. r²SCAN missed 31 measured shifts between two lines of one element in one sample by 0.12 eV on average, or 25% of their mean size (HSE06 by 0.12 eV and PBEsol by 0.14 eV), and by 0.6 at most, and had the right sign in 24 of the 25 of 0.2 eV or more. It missed 6 distances between lines of unlike elements by 0.17 eV on average, or 0.06% (HSE06 by 0.16 eV and PBEsol by 0.24 eV), and by 0.3 at most. In a change of those from one species or surface to another it missed by 0.23 eV, or 25% of the changes' mean size. That met our own marks. It had no case like this one, with such a species on this sort of substrate, so these values' errors may be larger. The scale of Al is set in a metallic crystal, and carries over to other materials less well. On such scales r²SCAN's binding energies of gases were off from measurements by -0.1 to +0.1 eV for Sn, -1.2 to -0.3 eV for Ti, -1.1 to -0.3 eV for Cr, +0.3 to +0.4 eV for Fe and +0.2 to +0.9 eV for Co (at most 0.3%), and no other element was tested. A distance between such a line and another element's has that error too, and shifts between like compounds should be surer. On the molecules by which we chose the PAW files, r²SCAN's shifts differed on average from those of all-electron PySCF, whose whole core relaxes, by 0.15 eV for Al (6%; 6 molecules; 0.09 eV in the final-state part alone), 0.03 eV for O (2%; 8 molecules; 0.05 eV in the final-state part alone), 0.05 eV for C (1%; 10 molecules; 0.03 eV in the final-state part alone) and 0.04 eV for Ge (1%; 5 molecules; 0.10 eV in the final-state part alone). In tests on a few insulators and semiconductors, a line moved by 0.03 eV on average and 0.16 at most with the holes twice as far apart, at the same coverage (21 holes, in PBEsol); by 0.03 eV on average and 0.10 at most with a thicker slab (9 holes, in PBEsol); by 0.01 eV on average and 0.08 at most with a finer k-mesh (15 holes, in PBEsol); by 0.03 eV on average and 0.13 at most with a cutoff of 600 eV and exact projectors (9 holes, in r²SCAN). No shift of a surface species from a free molecule was checked against measurements, and such a one also has the error of the face's vacuum level. The lines are for this coverage, and include the field of the species in the other cells. In three PBEsol tests outside metals, a quarter of the coverage moved a line by 0.14 to 0.37 eV, or 14 to 27% of the species' change to the vacuum level. A line also depends on its structure: bonds 0.02 Å shorter moved one molecule's Hf 4f by 0.22 eV.", "substrate": {"about": "Its own lines are of a hole on one atom near the clean slab's middle, which is only 6 Å under its outermost atoms, moved by their initial-state shifts to the mean of that element's atoms there.", "binding_energy_eV": {"Ge 3d5/2": {"r²SCAN": 33.84, "HSE06": 33.95, "PBEsol": 33.87}}, "standard_deviation_of_those_atoms'_levels_in_r²SCAN_eV": {"Ge": 0.11}, "electronic_permittivity_in_the_slab's_middle_in_r²SCAN": 14.5, "change_of_the_vacuum_level_from_the_clean_face's_in_r²SCAN_eV": 0.03}, "lines": [{"line": "Al 2p3/2", "atom": "Al1", "which_is": "Al in C4H10AlO, bonded to O and C, and to 2 O of the surface", "atoms_like_it_with_itself": 1, "bond_lengths_ang": {"O": [1.73], "C": [1.95], "surface O": [1.75, 1.93]}, "height_over_the_clean_face's_outermost_heavy_atom_ang": 0.9, "binding_energy_eV": {"r²SCAN": 77.83, "HSE06": 77.78, "PBEsol": 77.71}, "shifts": [{"from": "free AlMe2(OiPr)'s Al bonded to O and 2 C", "eV": {"r²SCAN": -1.6, "HSE06": -1.65, "PBEsol": -1.66}, "initial-state_part_in_r²SCAN_eV": -0.12, "final-state_part_in_r²SCAN_eV": -1.48}], "in_r²SCAN": {"bader_charge_without_and_with_the_hole_e": [2.42, 2.75], "species'_gain_of_bader_electrons_with_the_hole": 0.27, "correction_for_the_hole's_images_already_included_eV": 2.88}}, {"line": "O 1s", "atom": "O2", "which_is": "O in C4H10AlO, bonded to C and Al", "atoms_like_it_with_itself": 1, "bond_lengths_ang": {"C": [1.41], "Al": [1.73]}, "height_over_the_clean_face's_outermost_heavy_atom_ang": 0.8, "binding_energy_eV": {"r²SCAN": 535.06, "HSE06": 535.01, "PBEsol": 535.17}, "shifts": [{"from": "free AlMe2(OiPr)'s O bonded to C and Al", "eV": {"r²SCAN": -1.73, "HSE06": -1.73, "PBEsol": -1.75}, "initial-state_part_in_r²SCAN_eV": -0.27, "final-state_part_in_r²SCAN_eV": -1.46}], "in_r²SCAN": {"bader_charge_without_and_with_the_hole_e": [-1.41, -0.8], "species'_gain_of_bader_electrons_with_the_hole": 0.12, "correction_for_the_hole's_images_already_included_eV": 2.92}}, {"line": "C 1s", "atom": "C3", "which_is": "C in C4H10AlO, bonded to H, O and 2 C", "atoms_like_it_with_itself": 1, "bond_lengths_ang": {"H": [1.1], "O": [1.41], "C": [1.52, 1.52]}, "height_over_the_clean_face's_outermost_heavy_atom_ang": 1.8, "binding_energy_eV": {"r²SCAN": 290.61, "HSE06": 290.66, "PBEsol": 290.63}, "shifts": [{"from": "free AlMe2(OiPr)'s C bonded to H, O and 2 C", "eV": {"r²SCAN": -1.29, "HSE06": -1.28, "PBEsol": -1.31}, "initial-state_part_in_r²SCAN_eV": -0.02, "final-state_part_in_r²SCAN_eV": -1.27}], "in_r²SCAN": {"bader_charge_without_and_with_the_hole_e": [0.63, -0.5], "species'_gain_of_bader_electrons_with_the_hole": 0.1, "correction_for_the_hole's_images_already_included_eV": 3.08}}, {"line": "C 1s", "atom": "C4", "which_is": "C in C4H10AlO, bonded to 3 H and Al", "atoms_like_it_with_itself": 1, "bond_lengths_ang": {"H": [1.09, 1.09, 1.09], "Al": [1.95]}, "height_over_the_clean_face's_outermost_heavy_atom_ang": 2.6, "binding_energy_eV": {"r²SCAN": 288.09, "HSE06": 288.14, "PBEsol": 288.2}, "shifts": [{"from": "free AlMe2(OiPr)'s C bonded to 3 H and Al", "eV": {"r²SCAN": -1.49, "HSE06": -1.48, "PBEsol": -1.48}, "initial-state_part_in_r²SCAN_eV": -0.32, "final-state_part_in_r²SCAN_eV": -1.17}], "in_r²SCAN": {"bader_charge_without_and_with_the_hole_e": [-0.76, -1.36], "species'_gain_of_bader_electrons_with_the_hole": 0.11, "correction_for_the_hole's_images_already_included_eV": 3.18}}, {"line": "C 1s", "atom": "C5", "which_is": "C in C4H10AlO, bonded to 3 H and C", "atoms_like_it_with_itself": 2, "bond_lengths_ang": {"H": [1.09, 1.09, 1.09], "C": [1.52]}, "height_over_the_clean_face's_outermost_heavy_atom_ang": 2.7, "binding_energy_eV": {"r²SCAN": 289.14, "HSE06": 289.17, "PBEsol": 289.15}, "shifts": [{"from": "free AlMe2(OiPr)'s C bonded to 3 H and C", "eV": {"r²SCAN": -1.15, "HSE06": -1.13, "PBEsol": -1.17}, "initial-state_part_in_r²SCAN_eV": 0.06, "final-state_part_in_r²SCAN_eV": -1.21}], "in_r²SCAN": {"bader_charge_without_and_with_the_hole_e": [0.16, -1.07], "species'_gain_of_bader_electrons_with_the_hole": 0.08, "correction_for_the_hole's_images_already_included_eV": 3.2}}, {"line": "O 1s", "atom": "O6", "which_is": "surface O bonded to H and Ge, and to Al of the species", "atoms_like_it_with_itself": 1, "bond_lengths_ang": {"H": [0.96], "Ge": [1.91], "species Al": [1.93]}, "height_over_the_clean_face's_outermost_heavy_atom_ang": -0.1, "binding_energy_eV": {"r²SCAN": 537.46, "HSE06": 537.45, "PBEsol": 537.39}, "in_r²SCAN": {"bader_charge_without_and_with_the_hole_e": [-1.34, -0.84], "correction_for_the_hole's_images_already_included_eV": 2.62}}, {"line": "O 1s", "atom": "O7", "which_is": "surface O bonded to Ge, and to Al of the species", "atoms_like_it_with_itself": 1, "bond_lengths_ang": {"Ge": [1.75], "species Al": [1.75]}, "height_over_the_clean_face's_outermost_heavy_atom_ang": 0.0, "binding_energy_eV": {"r²SCAN": 534.43, "HSE06": 534.39, "PBEsol": 534.53}, "in_r²SCAN": {"bader_charge_without_and_with_the_hole_e": [-1.39, -0.83], "correction_for_the_hole's_images_already_included_eV": 2.59}}], "agreement_of_the_functionals": {"shifts_whose_sign_they_agree_on": 5, "shifts_whose_sign_they_disagree_on": 0, "their_mean_span": "0.03 eV, or 2% of the shifts' mean size"}, "clean_face's_top_atoms'_binding_energies_in_r²SCAN_eV": ["O bonded to H and Ge, 0.0 Å deep: 536.06"], "structure": {"about": "In Å, with z along the outward normal. The atoms with lines are numbered, and the rest of the species and the slab's nearest atoms follow.", "cell_ang": [[11.313, 0.0, 0.0], [0.0, 11.313, 0.0], [0.0, 0.0, 25.0]], "atoms": ["Al1 0.00 0.00 0.00", "O2 1.10 -1.33 -0.09", "C3 1.81 -2.09 0.87", "C4 -0.87 0.55 1.66", "C5 2.69 -1.20 1.73", "O6 -1.46 -0.78 -1.00", "O7 0.66 1.30 -0.97", "H -1.53 1.41 1.48", "H -0.15 0.86 2.42", "H -1.48 -0.23 2.11", "C 0.85 -2.91 1.73", "H 1.39 -3.57 2.41", "H 0.20 -3.53 1.10", "H 0.22 -2.24 2.32", "H 2.46 -2.79 0.31", "H 3.36 -0.60 1.10", "H 2.08 -0.53 2.33", "H 3.30 -1.80 2.41", "H -2.11 -1.21 -0.44", "Ge 1.45 1.09 -2.52", "Ge -1.22 -1.65 -2.68", "H 3.76 -1.05 -1.11", "H 0.83 -3.89 -1.11", "Ge 0.50 -3.47 -2.54", "Ge -0.29 0.20 -3.98", "Ge 3.29 -0.64 -2.51"]}, "run_times": ["the ground state of a slab in VASP, in PBEsol and then r²SCAN, with its answer to a field (99 atoms): 1,602 s on 16 vCPUs (Intel Xeon).", "the ground state of a slab in VASP, in PBEsol and then r²SCAN and then HSE06 (99 atoms): 4,538 s on 16 vCPUs (AMD EPYC).", "a core hole of a slab in VASP, in PBEsol and then r²SCAN, 7 runs (99 atoms): 532 to 1,619 s each on 16 vCPUs (AMD EPYC, Intel Xeon).", "a core hole of a slab in VASP, in PBEsol and then r²SCAN and then HSE06, 7 runs (99 atoms): 1,313 to 2,425 s each on 16 vCPUs (AMD EPYC, Intel Xeon)."]}